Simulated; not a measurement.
{"formula": "Co4RhIr3", "space_group": "C2/m", "property": "relaxed structure and formation energy", "method": {"name": "r²SCAN", "program": "dft", "known_error": "On magnetic metals in our tests, it missed measured formation enthalpies by 0.08 eV per atom and volumes by 2% on average. Its competing phases and elements may have used any of our builds. Put on one zero, their energies agreed within 0.13 meV per atom in nine of ten, but about one magnetic run in fifty ended in another state."}, "notes": ["A learned potential took the relaxation's first steps, and DFT finished it. No distortion of lower symmetry was looked for, except any that an order of spins or orbitals brings, so the crystal may be unstable against one.", "The values with spin–orbit coupling rest on a further run, with no atom moved and the spins started along c. All the others leave it out.", "The hull is built from a list of measured and predicted phases of these elements, in the same method. Most of those were relaxed by a learned potential and then loosely by DFT, which in a few left the potential's cell as it was.", "In our tests the cohesive energies of 22 transition metals missed by 0.4 eV per atom on average, and a compound carries its elements' errors in proportion.", "The states at the Fermi level are averaged over about 0.1 eV.", "A label such as Co1 counts that element's sites, in the structure's order.", "The formation energy is relative to ferromagnetic fcc Co (lower in r²SCAN than its usual form), fcc Rh and fcc Ir.", "Our list of phases has no other structure of this formula, so none was compared.", "r²SCAN puts the magnetic metals Cr, Fe and Co too low in energy beside many of their compounds, so one that has been made can seem unstable, most of all where that element is among its competing phases. In our tests, the formation energies of CoSb, Co₂P, Zr₂Co, HfCo₂, FeGe, FeSi and Cr₃Si lay about 0.1 to 0.2 eV per atom above measured ones, but those of Pt's alloys with Cr or Fe (CrPt₃, FePt, FePt₃ and Fe₃Pt) lay about as far below.", "r²SCAN can give a metal moments that are too large, or that the real one lacks, and can choose the wrong order."], "caution": "Some of these results are doubtful; see the notes after them.", "structure": {"cell": {"a": 16.957, "b": 2.648, "c": 4.532, "beta": 94.65}, "sites": [["Co", "4i", 0.1279, 0, 0.3729], ["Co", "4i", 0.2515, 0, 0.733], ["Rh", "2a", 0, 0, 0], ["Ir", "2d", 0, 0.5, 0.5], ["Ir", "4i", 0.3686, 0, 0.1271]], "relaxed_in": "r²SCAN", "before_relaxation": {"source": "a calculated one from the Alexandria database", "space_group": "C2/m", "cell": {"a": 17.06, "b": 2.665, "c": 4.546, "beta": 94.64}, "sites": [["Co", "4i", 0.1291, 0, 0.3719], ["Co", "4i", 0.2513, 0, 0.7323], ["Rh", "2a", 0, 0, 0], ["Ir", "2d", 0, 0.5, 0.5], ["Ir", "4i", 0.3683, 0, 0.1274]]}}, "values": {"formation_energy_eV_per_atom": 0.065, "energy_above_hull_meV_per_atom": 76, "cohesive_energy_eV_per_atom": 5.65, "band_gap_eV": 0.0, "states_at_fermi_level_per_eV_per_atom": 1.06, "unenhanced_sommerfeld_coefficient_mJ_per_K2_per_mol_of_atoms": 2.5, "density_g_per_cm3": 14.99, "volume_Å3_per_atom": 12.68, "magnetic_order": "antiferromagnetic", "kind_of_order_is_decided_in_this_method": false, "net_moment_μB_per_formula_unit": 0.0, "formation_energy_with_spin_orbit_eV_per_atom": 0.056, "band_gap_with_spin_orbit_eV": 0.0, "states_at_fermi_level_with_spin_orbit_per_eV_per_atom": 1.06, "dimensions_of_bonding": 3, "is_polar": false, "nearest_neighbours_Å": {"Co–Co": 2.49, "Co–Ir": 2.55, "Rh–Ir": 2.62}, "neighbours": {"Co1": "5 Co (2 at 2.51, 1 at 2.55 and 2 at 2.65 Å), 6 Ir (2 at 2.62, 2 at 2.63 and 2 at 2.64 Å) and 1 Rh at 2.64 Å [cuboctahedron]", "Co2": "9 Co at 2.49 to 2.76 Å and 3 Ir (2 at 2.55 and 1 at 2.56 Å) [cuboctahedron]", "Rh": "8 Ir (4 at 2.62 and 4 at 2.69 Å), 2 Co at 2.64 Å and 2 Rh at 2.65 Å [cuboctahedron]", "Ir1": "4 Rh at 2.62 Å, 4 Co at 2.64 Å and 4 Ir (2 at 2.65 and 2 at 2.69 Å) [cuboctahedron]", "Ir2": "7 Co at 2.55 to 2.63 Å, 3 Ir (2 at 2.65 and 1 at 2.69 Å) and 2 Rh at 2.69 Å [cuboctahedron]"}, "lowest_mixture_of_other_formulas": [{"formula": "Co", "share_of_atoms": 0.5}, {"formula": "RhIr2", "space_group": "Immm", "share_of_atoms": 0.312, "formation_energy_eV_per_atom": -0.027, "structure_is_from": "Alexandria"}, {"formula": "RhIr8", "space_group": "I4/mmm", "share_of_atoms": 0.188, "formation_energy_eV_per_atom": -0.012, "structure_is_from": "Alexandria"}], "energy_above_that_mixture_meV_per_atom": 76}, "notes_on_the_results": {"notes": ["The magnetic order is undecided, since the lowest states are too close to rank with confidence."]}, "run_times": {"relaxation_and_ground_state": ["The learned potential PET-OMat, first guess at the structure, which DFT may not use (8 atoms): 10 s on 4 vCPUs (AMD EPYC).", "r²SCAN single point, 10 runs (8 atoms): from 12 s to 95 s (both of those: 320 k-points, spin-polarised, light settings) on 4 vCPUs, summing to 6.3 min.", "r²SCAN single point, 24 runs (spin-polarised): from 12 s (16 atoms, 160 k-points, light settings) to 1.9 min (16 atoms, 480 k-points) on 16 vCPUs, summing to 16 min.", "r²SCAN relaxation, 5 runs (spin-polarised): from 45 s (8 atoms, 960 k-points, 4 steps) to 7.4 min (16 atoms, 196 k-points, 9 steps) on 16 vCPUs (Intel Xeon), summing to 12 min.", "r²SCAN single point with band energies (16 atoms, 480 k-points, bands at 325 k-points, spin-polarised): 66 s on 16 vCPUs (AMD EPYC).", "r²SCAN single point with density of states (16 atoms, 120 k-points, 960-point k-mesh for the density of states, spin-polarised): 32 s on 16 vCPUs (AMD EPYC).", "r²SCAN+SOC single point with density of states (16 atoms, 120 k-points, 960-point k-mesh for the density of states): 6.4 min on 16 vCPUs (Intel Xeon).", "Together these used 10 vCPU-hours."]}}